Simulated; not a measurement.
{"property": "core-level binding energies and their shifts (XPS)", "surface": "amorphous Si₃N₄ with 4.3 NH₂ and 4.3 NH per nm²", "species": "What this step leaves on the surface.", "step": "First ligand exchange, on amorphous Si₃N₄ with 4.3 NH₂ and 4.3 NH per nm²: HfCl₄ binds at N–H and loses Cl as HCl", "equation": "N–H* + HfCl₄ → N–HfCl₃* + HCl", "notation": "A star marks what is bound to the surface.", "molecules": ["HfCl₄, hafnium tetrachloride", "HCl, hydrogen chloride"], "series": ["Core levels after a step on several surfaces: HfCl₄ binds at X–H and loses Cl as HCl, changing the surface", "Core levels after a step on amorphous Si₃N₄ with 4.3 NH₂ and 4.3 NH per nm²: MCl₄ binds at N–H and loses Cl as HCl, changing the central atom M", "Core levels after a step on amorphous Si₃N₄ with 4.3 NH₂ and 4.3 NH per nm²: HfL₄ binds at N–H and loses L as HL, changing the ligand L"], "slab": "The slab was cut from a glass that learned NEP potentials quenched from the melt, and that r²SCAN+rVV10 relaxed to zero stress. Its lower part is held, and the cut bonds there are capped with H. The learned PET-MAD-S 1.6 annealed both the glass and the slab's top, and r²SCAN+rVV10 then chose among several forms. Here its cell has 31 Si, 46 N, 27 H, Hf and 3 Cl in all, on 1.16 nm², which makes 0.86 of the added species per nm². This is one patch of 1.2 nm² of one glass, whose sites differ from each other and from other patches'. Its top has tetrahedra that share an edge, which may be unusually reactive. The clean face is metastable, as a rearranged form of a slab of 105 atoms lies about 2.9 eV lower in r²SCAN+rVV10.", "definition": "A binding energy is the energy that takes one electron out of that atom's core shell, with the other electrons relaxed and the nuclei held, as in the main line of an X-ray photoelectron spectrum (XPS). It counts from the clean face's vacuum level, with the substrate's own lines held where they are on the clean face, as spectra are aligned in practice. A measured spectrum counts from the sample's Fermi level, and so lies several eV lower, so it's the distances between the lines here, the substrate's included, that compare with one. A shift is this line less the other, so that a positive one is a higher binding energy. Its initial-state part is the change in the depth of the shell's Kohn–Sham level without a hole, and its final-state part is the rest, which is negative where the hole is better screened. Satellites, multiplets and vibrations are left out.", "method": "Plane-wave PAW DFT in VASP 6.6.1, in r²SCAN, HSE06 and PBEsol, all on that one structure, with a cutoff of 450 eV, real-space projectors, Gaussian smearing of 0.05 eV, the Γ point, and the Coulomb kernel cut off across the vacuum. The PAW files are Si_GW, N_GW, H, Hf_sv_GW and Cl_GW. Each energy is the difference of two self-consistent total energies, with and without the hole (ΔSCF). The hole is spherical and has no spin, and the rest of the core is frozen. The runs have no spin. The electron leaves the slab. Our own classical correction turns the thin slab, with a hole in every cell, into a thick solid with one hole. It treats the hole as a charge in a layered dielectric (after Komsa and Pasquarello, Phys. Rev. Lett. 110, 095505, 2013), whose permittivity is the slab's own answer to a field in r²SCAN. With a hole the bands' fillings are held, with few or no empty bands, so VASP's warnings of too few bands and of their order are expected. The energy is minimised until a step gains under 3 meV, or for at most 16 steps (twice, if those still gain over 30), in PBEsol from the ground state's orbitals, and then in each other functional from the last one's. That aims at the state which grows out of the ground state, though where the hole pulls an empty level down, electrons can drift into it. Charges are Bader's, from critic2, and count the hole's own. They're only a rough guide to a shift, since a hole makes its atom's basin swell, and the border between two atoms of one element moves easily. So a species' gain of Bader electrons overstates what the hole draws from the slab, most of all where its atom is bonded to the surface. A bond here is a distance within about 0.4 Å of the sum of two covalent radii.", "scale": "The calculation gives only differences, so each functional is made to match one measured line of each element, which no shift depends on: Hf 4f7/2 at 14.2 eV from the Fermi level in hafnium (as given by the X-Ray Data Booklet), with HSE06 made to match r²SCAN on HfCl4 gas instead; Cl 2p3/2 at 207.39 eV in HCl gas (as given by Beach, 1985); N 1s at 405.52 eV in NH3 gas (as given by Jana and Herbert, 2023); Si 2p3/2 at 107.1 eV in SiH4 gas (our estimate from the 107.3 eV that Ozaki et al., 2016 give for Si 2p, which we take for the doublet's centre). ", "known_errors": "Our lab check was on OH, water and small molecules on oxides, half of them on TiO₂. r²SCAN missed 14 measured shifts between two lines of one element in one sample by 0.30 eV on average, or 11% of their mean size (HSE06 by 0.31 eV and PBEsol by 0.29 eV), and by 1.1 at most, and had the right sign in 14 of the 14 of 0.2 eV or more. It missed 4 distances between lines of unlike elements by 0.34 eV on average, or 0.16% (HSE06 by 0.26 eV and PBEsol by 0.53 eV), and by 0.5 at most. That met our own marks. It had no case like this one, with such a species on this sort of substrate, so these values' errors may be larger. A transition metal's own line in a compound is less sure: r²SCAN missed 6 measured shifts of Ti, Cr, Fe and Co between gases by 0.45 eV on average, or 18% (HSE06 by 0.30 eV). The scale of Hf is set in a metallic crystal, and carries over to other materials less well. On such scales r²SCAN's binding energies of gases were off from measurements by -0.1 to +0.1 eV for Sn, -1.2 to -0.3 eV for Ti, -1.1 to -0.3 eV for Cr, +0.3 to +0.4 eV for Fe and +0.2 to +0.9 eV for Co (at most 0.3%), and no other element was tested. A distance between such a line and another element's has that error too, and shifts between like compounds should be surer. On the molecules by which we chose the PAW files, r²SCAN's shifts differed on average from those of all-electron PySCF, whose whole core relaxes, by 0.04 eV for Hf (2%; 3 molecules; 0.25 eV in the final-state part alone), 0.09 eV for Cl (3%; 7 molecules; 0.03 eV in the final-state part alone), 0.04 eV for N (1%; 8 molecules; 0.02 eV in the final-state part alone) and 0.18 eV for Si (7%; 6 molecules; 0.11 eV in the final-state part alone). In tests on a few insulators and semiconductors, a line moved by 0.03 eV on average and 0.16 at most with the holes twice as far apart, at the same coverage (21 holes, in PBEsol); by 0.03 eV on average and 0.10 at most with a thicker slab (9 holes, in PBEsol); by 0.01 eV on average and 0.08 at most with a finer k-mesh (15 holes, in PBEsol); by 0.03 eV on average and 0.13 at most with a cutoff of 600 eV and exact projectors (9 holes, in r²SCAN). Between our thin slabs of one compound, the distance of the substrate's own lines from each other varies by up to about 0.4 eV (0.7 in SrTiO₃). No shift of a surface species from a free molecule was checked against measurements, and such a one also has the error of the face's vacuum level. The lines are for this coverage, and include the field of the species in the other cells. In three PBEsol tests outside metals, a quarter of the coverage moved a line by 0.14 to 0.37 eV, or 14 to 27% of the species' change to the vacuum level. A line also depends on its structure: bonds 0.02 Å shorter moved one molecule's Hf 4f by 0.22 eV.", "substrate": {"about": "Its own lines are of a hole on one atom near the clean slab's middle, which is only 5 Å under its outermost atoms, moved by their initial-state shifts to the mean of that element's atoms there.", "binding_energy_eV": {"Si 2p3/2": {"r²SCAN": 105.23, "HSE06": 105.27, "PBEsol": 105.11}, "N 1s": {"r²SCAN": 401.02, "HSE06": 401.07, "PBEsol": 401.17}}, "standard_deviation_of_those_atoms'_levels_in_r²SCAN_eV": {"Si": 0.29, "N": 0.36}, "electronic_permittivity_in_the_slab's_middle_in_r²SCAN": 4.1, "change_of_the_vacuum_level_from_the_clean_face's_in_r²SCAN_eV": 1.38}, "lines": [{"line": "Hf 4f7/2", "atom": "Hf1", "which_is": "Hf in Cl3Hf, bonded to 3 Cl, and to 3 N of the surface", "atoms_like_it_with_itself": 1, "bond_lengths_ang": {"Cl": [2.33, 2.41, 2.44], "surface N": [2.04, 2.37, 2.67]}, "height_over_the_clean_face's_outermost_heavy_atom_ang": 0.4, "doubt": "Its energy was slow to settle, probably as electrons drifted into a level that the hole pulls down. So every functional's value may include some or all of that transfer, and a measured line may be split, or lie higher. ", "binding_energy_eV": {"r²SCAN": 20.84, "HSE06": 20.83, "PBEsol": 20.42}, "shifts": [{"from": "free HfCl4's Hf bonded to 4 Cl", "eV": {"r²SCAN": -3.43, "HSE06": -3.44, "PBEsol": -3.47}, "initial-state_part_in_r²SCAN_eV": -2.18, "final-state_part_in_r²SCAN_eV": -1.25}], "in_r²SCAN": {"bader_charge_without_and_with_the_hole_e": [2.41, 2.4], "species'_gain_of_bader_electrons_with_the_hole": 0.47, "correction_for_the_hole's_images_already_included_eV": 2.62}}, {"line": "Cl 2p3/2", "atom": "Cl2", "which_is": "Cl in Cl3Hf, bonded to Hf", "atoms_like_it_with_itself": 3, "bond_lengths_ang": {"Hf": [2.41]}, "height_over_the_clean_face's_outermost_heavy_atom_ang": 0.3, "binding_energy_eV": {"r²SCAN": 202.62, "HSE06": 202.6, "PBEsol": 202.62}, "shifts": [{"from": "free HfCl4's Cl bonded to Hf", "eV": {"r²SCAN": -3.51, "HSE06": -3.55, "PBEsol": -3.52}, "initial-state_part_in_r²SCAN_eV": -2.38, "final-state_part_in_r²SCAN_eV": -1.13}], "in_r²SCAN": {"bader_charge_without_and_with_the_hole_e": [-0.69, 0.05], "species'_gain_of_bader_electrons_with_the_hole": 0.18, "range_of_the_like_atoms'_initial-state_shifts_from_this_one_eV": [-0.21, 0.35], "correction_for_the_hole's_images_already_included_eV": 2.62}}, {"line": "N 1s", "atom": "N3", "which_is": "surface N bonded to 2 H and Si, and to Hf of the species", "atoms_like_it_with_itself": 1, "bond_lengths_ang": {"H": [1.02, 1.02], "Si": [1.77], "species Hf": [2.37]}, "hydrogen_bonds": ["donated to N, 2.31 Å from the H"], "height_over_the_clean_face's_outermost_heavy_atom_ang": 0.0, "binding_energy_eV": {"r²SCAN": 403.28, "HSE06": 403.32, "PBEsol": 403.24}, "shifts": [{"from": "the substrate's own line", "eV": {"r²SCAN": 2.26, "HSE06": 2.25, "PBEsol": 2.07}, "initial-state_part_in_r²SCAN_eV": 1.55, "final-state_part_in_r²SCAN_eV": 0.71}], "in_r²SCAN": {"bader_charge_without_and_with_the_hole_e": [-1.67, -1.45], "correction_for_the_hole's_images_already_included_eV": 2.53}}, {"line": "N 1s", "atom": "N4", "which_is": "surface N bonded to H and Si, and to Hf of the species", "atoms_like_it_with_itself": 1, "bond_lengths_ang": {"H": [1.01], "Si": [1.7], "species Hf": [2.04]}, "height_over_the_clean_face's_outermost_heavy_atom_ang": -0.9, "binding_energy_eV": {"r²SCAN": 400.96, "HSE06": 401.0, "PBEsol": 401.07}, "shifts": [{"from": "the substrate's own line", "eV": {"r²SCAN": -0.06, "HSE06": -0.08, "PBEsol": -0.1}, "initial-state_part_in_r²SCAN_eV": -0.09, "final-state_part_in_r²SCAN_eV": 0.03}], "in_r²SCAN": {"bader_charge_without_and_with_the_hole_e": [-1.77, -1.46], "correction_for_the_hole's_images_already_included_eV": 2.48}}, {"line": "N 1s", "atom": "N5", "which_is": "surface N bonded to 3 Si, and to Hf of the species", "atoms_like_it_with_itself": 1, "bond_lengths_ang": {"Si": [1.77, 1.78, 1.79], "species Hf": [2.67]}, "height_over_the_clean_face's_outermost_heavy_atom_ang": -2.1, "binding_energy_eV": {"r²SCAN": 401.7, "HSE06": 401.75, "PBEsol": 401.8}, "shifts": [{"from": "the substrate's own line", "eV": {"r²SCAN": 0.68, "HSE06": 0.68, "PBEsol": 0.63}, "initial-state_part_in_r²SCAN_eV": 0.89, "final-state_part_in_r²SCAN_eV": -0.21}], "in_r²SCAN": {"bader_charge_without_and_with_the_hole_e": [-2.28, -1.72], "correction_for_the_hole's_images_already_included_eV": 2.34}}], "agreement_of_the_functionals": {"shifts_whose_sign_they_agree_on": 4, "shifts_whose_sign_they_disagree_on": 0, "other_shifts_within_0.1_eV_of_zero_in_one_or_more": 1, "their_mean_span": "0.07 eV, or 3% of the shifts' mean size"}, "clean_face's_top_atoms'_binding_energies_in_r²SCAN_eV": ["N bonded to 2 H and Si, 1.0 Å deep: 402.50", "N bonded to H and 2 Si, 2.2 Å deep: 401.38", "N bonded to 3 Si, 3.2 Å deep: 400.43", "N bonded to 3 Si, 3.0 Å deep: 401.13"], "structure": {"about": "In Å, with z along the outward normal. The atoms with lines are numbered, and the rest of the species and the slab's nearest atoms follow.", "cell_ang": [[10.728, 0.0, 0.0], [0.593, 10.854, 0.0], [0.0, 0.0, 22.0]], "atoms": ["Hf1 0.00 0.00 0.00", "Cl2 1.87 1.53 -0.07", "N3 -1.51 -1.80 -0.32", "N4 -1.14 1.16 -1.23", "N5 -0.18 -0.88 -2.52", "Cl 1.45 -1.90 0.51", "Cl -1.03 0.54 2.02", "H -1.51 2.07 -1.00", "H -1.25 -2.55 0.31", "H -2.48 -1.56 -0.16", "Si -1.04 0.66 -2.85", "Si -1.17 -2.25 -2.00", "Si 1.24 -1.17 -3.57", "H 3.11 -0.84 -0.71", "H 7.39 0.20 -0.88", "N 0.59 -1.34 -5.17", "N -0.11 -3.65 -1.91", "H 3.85 3.28 -0.99", "N -2.66 0.47 -3.48", "N 2.20 0.18 -3.60", "N -2.66 -2.25 -2.95", "N -0.15 1.73 -3.93", "N 2.31 -2.36 -2.97", "H 2.63 0.42 -2.71", "N 6.67 -0.35 -1.33", "H 4.46 0.03 -1.23", "H 6.11 -0.89 -0.69", "N 3.85 -0.75 -1.39", "Si 1.34 -3.77 -2.94", "N -2.07 3.42 -3.45", "Si -3.15 2.13 -3.78"]}, "run_times": ["the ground state of a slab in VASP, in PBEsol and then r²SCAN and then HSE06, with its answer to a field (108 atoms): 670 s on 16 vCPUs (AMD EPYC).", "a core hole of a slab in VASP, in PBEsol and then r²SCAN and then HSE06, 5 runs (108 atoms): 355 to 603 s each on 16 vCPUs (AMD EPYC, Intel Xeon)."]}